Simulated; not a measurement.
{"formula": "Pd8CuZn2", "space_group": "C2/m", "property": "orbital make-up of the electronic states", "method": {"name": "r²SCAN, with Löwdin's projections of the states", "program": "our DFT code", "known_error": "In our tests on 61 crystals, our DFT code and VASP agreed within 0.05 eV on a centre and 1 point on a share nine times in ten, but another choice of orbitals often changes a share by 10 to 60% of itself, and typically moves a centre by 0.1 eV, or by 0.3 for an early metal's d and 0.7 for a metal's p."}, "notes": ["Our DFT code projects the states on free atoms' orbitals, made orthogonal by Löwdin's method, and our own script averages over energy, so counts and shares are approximate.", "A shell's centre is the mean energy of the middle 80% of its filled states, over all its element's atoms, and its marks are the means around their 10% and 90% points. Its count includes its share of the bonds, so a formally empty shell has one too.", "In our tests against measurement (in arXiv:1505.05245 and arXiv:2007.11150), r²SCAN put the d states of Zn and Cd 1.6 to 3.2 eV too high.", "Energies are from the Fermi level, and states are counted down to −12 eV, or −17 for Zn 3d. A shell may have gaps between its marks, so its centre is a mean and needn't be a level. Weight in a distant band can pull a mark far out, and the centre too.", "Densities of states are of both spins, and are converged to about 5%, except beside narrow peaks and in dips. Those at the Fermi level are averaged over about 0.1 eV, so beside a steep edge they take in its tail.", "The rest of the states lies in shells that aren't named, such as most elements' outer s, or in no orbital, as between the atoms. Most metals' empty p shells aren't projected on, so their neighbours' counts and shares take in part of that weight."], "structure": {"cell": {"a": 13.586, "b": 3.955, "c": 6.175, "beta": 107.99}, "sites": [["Pd", "4i", 0.0978, 0, 0.4568], ["Pd", "4i", 0.1784, 0, 0.9181], ["Pd", "4i", 0.3566, 0, 0.8021], ["Pd", "4i", 0.4556, 0, 0.268], ["Cu", "2a", 0, 0, 0], ["Zn", "4i", 0.2762, 0, 0.353]], "relaxed_in": "r²SCAN", "starting_structure": "a guess, made by putting other elements into a known structure and scaling its cell"}, "values": {"filled_shells": {"Pd 4d": {"electrons_per_atom": 9.4, "centre_eV": -2.53, "lower_mark_eV": -4.5, "upper_mark_eV": -0.6}, "Cu 3d": {"electrons_per_atom": 9.8, "centre_eV": -1.94, "lower_mark_eV": -3.6, "upper_mark_eV": -0.8}, "Zn 3d": {"electrons_per_atom": 10.0, "centre_eV": -7.01, "lower_mark_eV": -7.2, "upper_mark_eV": -6.2}}, "states_at_the_fermi_level_per_eV_per_atom": 0.73, "mean_states_per_eV_per_atom_in_ranges_from_the_fermi_level": {"−1.5 to 0 eV": 1.62, "−0.3 to 0 eV": 1.05, "0 to 0.3 eV": 0.45, "0 to 1.5 eV": 0.31}, "shares_at_the_fermi_level_percent": {"Pd 4d": 84, "Cu 3d": 3, "the rest": 12}, "states_at_the_fermi_level_per_eV_per_atom_of_its_element": {"Pd 4d": 0.85, "Cu 3d": 0.23, "Zn 3d": 0.008}}, "ground_state": {"method": "r²SCAN", "program": "our DFT code", "energy_above_hull_meV_per_atom": 22, "magnetic_order": "none"}, "notes_on_the_results": {"notes": ["Within 1.5 eV of the Fermi level the density of states, per eV and atom and averaged over about 0.1 eV, is highest (2.04) at −1.30 eV. Within 1.5 eV of the Fermi level it is lowest (0.25) at +0.35 eV."]}, "run_times": {"this_property": ["Our DFT code, r²SCAN single point with density of states (11 atoms, 486 k-points, 3,179-point k-mesh for the density of states): 93 s on 16 vCPUs (Intel Xeon)."]}}